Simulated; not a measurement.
{"formula": "Ba3Cu2O4F2", "space_group": "I4/mmm", "property": "band gap and magnetic moments under pressure", "method": {"name": "r²SCAN, from cells of slightly less and more volume with the shape and atoms relaxed, at 0 K", "program": "dft", "known_error": "In our tests of r²SCAN on nine mostly stiff crystals without moments, the gap's dE/d ln V was on average 1.0 eV from the measured one and its dE/dP 7 meV per GPa, though a soft crystal's error per GPa can be many times that, and those tests say nothing of a magnet's slopes."}, "notes": ["The remaining notes are on the crystal's structure and ground state.", "r²SCAN can choose the wrong magnetic order, or give one to a crystal that really has none."], "caution": "Some of these results are doubtful; see the notes after them.", "structure": {"cell": {"a": 3.941, "c": 22.139}, "sites": [["Ba", "2a", 0, 0, 0], ["Ba", "4e", 0, 0, 0.1705], ["Cu", "4e", 0, 0, 0.4136], ["O", "8g", 0, 0.5, 0.0874], ["F", "4e", 0, 0, 0.2945]], "relaxed_in": "r²SCAN", "starting_structure": "a calculated one from the Alexandria database"}, "values": {"gap_slope_with_pressure_meV_per_GPa": 3.7, "gap_slope_with_log_volume_eV": -0.35, "least_direct_gap_slope_with_log_volume_eV": -1.7, "log_moment_slope_with_log_volume": 0.13, "hydrostatic_bulk_modulus_GPa": 93.1}, "ground_state": {"method": "r²SCAN", "program": "dft", "energy_above_hull_meV_per_atom": 24, "band_gap_eV": 0.26, "magnetic_order": "antiferromagnetic"}, "notes_on_the_results": {"notes": ["With 1% less and more volume (steps of 0.01 in ln V), and the shape and atoms relaxed, in the same magnetic order, the pressure changes by +0.95 and −0.91 GPa, which is a bulk modulus of 93.1 GPa. Each 1% of volume changes a by 0.27% and c by 0.45%.", "The r²SCAN gap changes by +3 meV when squeezed and by −3 meV when stretched, so dE/d ln V is −0.35 eV and dE/dP is 3.7 meV per GPa.", "The least direct gap changes by +17 meV when squeezed and by −17 meV when stretched, so its dE/d ln V is −1.70 eV and its dE/dP is 18.3 meV per GPa.", "The integral of the spin density's size, which is 0.12 μB per atom, changes by −0.14% when squeezed and by +0.13% when stretched, so d ln m/d ln V is 0.13.", "A slope of under 1 eV in the volume is within the method's error, so even its sign is unsure.", "The remaining notes are on the crystal's structure and ground state.", "Without a U, the gap in r²SCAN of a compound with moments on an open d shell can be several times too narrow."]}, "run_times": {"this_property": ["r²SCAN relaxation in a fixed cell, 6 runs (22 atoms, 189 k-points, spin-polarised): from 25 s (1 step) to 43 s (4 steps) on 16 vCPUs (AMD EPYC), summing to 3.6 min.", "r²SCAN single point with band energies, 3 runs (22 atoms, 189 k-points, bands at 79 k-points, spin-polarised): 37 to 50 s each on 16 vCPUs (AMD EPYC), summing to 2.1 min.", "Together these used 90 vCPU-minutes."]}}